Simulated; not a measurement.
{"formula": "CaSbF5", "space_group": "C2/c", "property": "spin–orbit splittings at the band edges", "method": {"name": "r²SCAN with spin–orbit coupling", "program": "dft", "known_error": "In our tests on 11 semiconductors with no atom heavier than tellurium, r²SCAN's split-off energies were typically 5% under the measured ones (in Carrier and Wei, arXiv:cond-mat/0403409), while its gaps are usually too narrow, and its spin splittings have had only one test against measurement (Sakano et al., arXiv:1205.3005)."}, "notes": ["The bands, and so the gap, were made self-consistent with spin–orbit coupling, with no atom moved.", "The crystal has an inversion, which with time reversal keeps every level twofold, so no band's spins are split.", "Coordinates of k are in the reciprocal axes of the conventional cell.", "The remaining notes are on the crystal's structure and ground state.", "The gap of a halide in r²SCAN is typically 25 to 35% too narrow, by our tests."], "values": {"r²SCAN_gap_without_the_coupling_eV": 4.88, "r²SCAN_gap_with_the_coupling_eV": 4.84, "valence_top_at": "Γ", "conduction_bottom_at": "zone-boundary point k = (1, 0, 0)", "valence_spin_splitting_meV": 0, "valence_spin_splitting_coefficient_α_eV_Å": 0, "conduction_spin_splitting_meV": 0, "conduction_spin_splitting_coefficient_α_eV_Å": 0}, "structure": {"cell": {"a": 9.031, "b": 7.194, "c": 8.347, "beta": 112.05}, "sites": [["Ca", "4a", 0, 0, 0], ["Sb", "4e", 0, 0.4989, 0.25], ["F", "4e", 0, 0.0827, 0.25], ["F", "8f", 0.0348, 0.3127, 0.5942], ["F", "8f", 0.2348, 0.4404, 0.8953]], "relaxed_in": "r²SCAN", "starting_structure": "a calculated one from the Alexandria database"}, "ground_state": {"method": "r²SCAN", "program": "dft", "energy_above_hull_meV_per_atom": 80, "magnetic_order": "none"}, "notes_on_the_results": {"notes": ["Without the coupling, neither edge is a threefold level that lies clear of the other bands, so no split-off energy is given.", "The remaining notes are on the crystal's structure and ground state.", "Another structure of this formula, one from the Materials Project in space group Cmcm, lies 69 meV per atom below the crystal."]}, "run_times": {"this_property": ["r²SCAN+SOC single point with band energies (14 atoms, 45 k-points, with a search for the band edges over many further k-points): 15 s on 16 vCPUs (AMD EPYC)."]}}